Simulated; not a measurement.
{"formula": "CoSe2", "space_group": "Pa-3", "property": "magnetic ground state among collinear orders", "method": {"name": "r²SCAN", "program": "dft", "known_error": "On metals of V to Ni other than oxides and halides in our tests, it told rightly whether a magnet has a net moment or is an antiferromagnet in 82 of 96, made strong magnets' net moments 14% too large on average, and gave moments to 13 of 22 that have no magnetic order. Its competing phases and elements may have used one too. Put on one zero, their energies agreed within 0.13 meV per atom in nine of ten, but about one magnetic run in fifty ended in another state."}, "notes": ["The moments are spins alone, and a site's is that within a sphere whose radius is about 0.4 of its atom's shortest bond.", "The polarisation is averaged over about 0.1 eV.", "A real form can lie above another if it is made at high pressure or temperature. DFT can also misrank two forms, as r²SCAN puts rutile above anatase, and hcp Co above bcc.", "Without a U, r²SCAN can turn an insulating sulfide or selenide with moments into a metal, as r²SCAN did GaV₄S₈ in our tests, though most such metals had no gap in HSE06 either.", "r²SCAN can give a metal moments that are too large, or that the real one lacks, and can choose the wrong order."], "caution": "Some of these results are doubtful; see the notes after them.", "values": {"magnetic_order": "ferromagnetic", "kind_of_order_is_decided_in_this_method": true, "net_moment_μB_per_formula_unit": 1.0, "magnetisation_T": 0.23, "site_moments_μB": {"Co": 1.11, "Se": -0.04}, "spin_polarisation_at_fermi_level_percent": 99, "whole_band_gap_of_the_insulating_spin_eV": 1.0, "list_of_orders": [{"order": "parallel spins", "energy_meV_per_magnetic_atom": 0}, {"order": "spins opposed in 1/4 of the Co–Co pairs at 4.16 Å and half at 5.89 Å", "energy_meV_per_magnetic_atom": 51}, {"order": "spins opposed in 1/3 of the Co–Co pairs at 4.16 Å and 1/3 at 5.89 Å", "energy_meV_per_magnetic_atom": 60}, {"order": "spins opposed in half of the Co–Co pairs at 4.16 Å and 2/3 at 5.89 Å", "energy_meV_per_magnetic_atom": 88}]}, "structure": {"cell": {"a": 5.886}, "sites": [["Co", "4a", 0, 0, 0], ["Se", "8c", 0.381, 0.381, 0.381]], "relaxed_in": "r²SCAN", "starting_structure": "a measured one from the Crystallography Open Database"}, "measured": ["Measurements find no magnetic order, down to 4.2 K, by heat capacity and Mössbauer spectroscopy (Ogawa and Nishihara, Journal of the Physical Society of Japan, 1977)."], "ground_state": {"method": "r²SCAN", "program": "dft", "energy_above_hull_meV_per_atom": 10}, "notes_on_the_results": {"notes": ["By their coarse meshes of k-points, the list's energies can be several meV off.", "The crystal lies 10 meV per atom above another structure of this formula, one from the Materials Project in space group Pnnm.", "This is the lowest state found from 13 collinear starts. The list's distances and energies, per Co, are from rougher runs with fewer k-points, on the structure relaxed from parallel spins. With the two compared states relaxed and with the full k-points, the best other state of short period (spins opposed in 2/3 of the pairs at 4.16 Å and none at 5.89 Å) lies 93 meV per Co higher. An order that turns over less often, as with two layers up and two down, lies closer to parallel spins, at +51 meV per Co with the full k-points, but isn't counted as the best other state. The list leaves out further states, from +100 up.", "The Co ions lie on a symmetry axis and, by a rough count from the net moment, may have their d level partly filled, and no run started from a Jahn–Teller distortion that alternates from ion to ion. So r²SCAN could have missed a gap that needs such a distortion, or an order of the orbitals or charges.", "It is a half-metal, with its gap in the minority spin."]}}